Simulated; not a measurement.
{"formula": "LiTlPaS4", "space_group": "P2_1/m", "property": "relaxed structure and formation energy", "method": {"name": "r²SCAN", "program": "dft", "known_error": "On compounds of Pa to Cm in our tests, with or without rVV10, it missed over 50 measured formation enthalpies by 0.07 to 0.08 eV per atom and 147 volumes by 2.2% on average. Its competing phases and elements may have used any of our builds. Put on one zero, their energies agreed within 0.13 meV per atom in nine of ten, but about one magnetic run in fifty ended in another state."}, "notes": ["A learned potential took the relaxation's first steps, and DFT finished it. No distortion of lower symmetry was looked for, except any that an order of spins or orbitals brings, so the crystal may be unstable against one.", "The values with spin–orbit coupling rest on a further run, with no atom moved. All the others leave it out. With Pa to Cm we haven't tested the coupling's effect on the formation energy against measurement, and it can differ much between functionals and between programs.", "The hull is built from a list of measured and predicted phases of these elements, in the same method. Most of those were relaxed by a learned potential and then loosely by DFT, which in a few left the potential's cell as it was.", "In our tests the cohesive energies of Th to Cm missed by up to 1 eV per atom.", "Without spin–orbit coupling, which lowers free atoms of Tl, Pb, Bi and Po, the cohesive energy is too high.", "The states at the Fermi level are averaged over about 0.1 eV.", "A label such as S1 counts that element's sites, in the structure's order.", "The formation energy is relative to bcc Li, hcp Tl, tetragonal Pa and orthorhombic S₈.", "Our list of phases has no other structure of this formula, so none was compared.", "Few compounds of Pa have been made, so a missing competing phase is likelier than usual.", "Protactinium has no stable isotope, so this crystal is radioactive."], "values": {"formation_energy_eV_per_atom": -1.292, "energy_above_hull_meV_per_atom": 67, "cohesive_energy_eV_per_atom": 4.41, "band_gap_eV": 0.0, "states_at_fermi_level_per_eV_per_atom": 0.09, "unenhanced_sommerfeld_coefficient_mJ_per_K2_per_mol_of_atoms": 0.22, "density_g_per_cm3": 5.9, "volume_Å3_per_atom": 22.94, "magnetic_order": "none", "formation_energy_with_spin_orbit_eV_per_atom": -1.279, "band_gap_with_spin_orbit_eV": 0.0, "states_at_fermi_level_with_spin_orbit_per_eV_per_atom": 0.1, "dimensions_of_bonding": 3, "is_polar": false, "nearest_neighbours_Å": {"Li–S": 2.33, "Pa–S": 2.59, "Tl–S": 2.99}, "neighbours": {"Li": "4 S (1 at 2.33, 2 at 2.35 and 1 at 2.43 Å), 3 Pa (1 at 3.24 and 2 at 3.60 Å) and 2 Tl at 3.58 Å", "Tl": "6 S at 2.99 to 3.51 Å and 2 Li at 3.58 Å [2 more S at 3.83 Å]", "Pa": "8 S at 2.59 to 2.90 Å", "S1": "1 Li at 2.43 Å, 3 Pa (1 at 2.75 and 2 at 2.90 Å) and 1 Tl at 3.51 Å", "S2": "1 Li at 2.33 Å, 1 Pa at 2.59 Å and 3 Tl (1 at 2.99 and 2 at 3.07 Å)", "S3": "1 Li at 2.35 Å, 1 S at 2.51 Å, 2 Pa at 2.76 and 2.82 Å and 1 Tl at 3.40 Å"}, "lowest_mixture_of_other_formulas": [{"formula": "TlPaS3", "space_group": "R-3", "share_of_atoms": 0.446, "formation_energy_eV_per_atom": -1.431, "structure_is_from": "OQMD"}, {"formula": "Li3PaS4", "space_group": "P2/c", "share_of_atoms": 0.381, "formation_energy_eV_per_atom": -1.694, "structure_is_from": "Alexandria"}, {"formula": "Tl2S5", "space_group": "P2_12_12_1", "share_of_atoms": 0.125, "formation_energy_eV_per_atom": -0.201, "structure_is_from": "the Materials Project"}, {"formula": "Tl3PaS4", "space_group": "Cmmm", "share_of_atoms": 0.048, "formation_energy_eV_per_atom": -1.062, "structure_is_from": "OQMD"}], "energy_above_that_mixture_meV_per_atom": 67}, "structure": {"cell": {"a": 6.911, "b": 5.363, "c": 9.172, "beta": 109.13}, "sites": [["Li", "2e", 0.239, 0.25, 0.2938], ["Tl", "2e", 0.7353, 0.25, 0.9584], ["Pa", "2e", 0.734, 0.25, 0.4385], ["S", "2e", 0.4277, 0.25, 0.5691], ["S", "2e", 0.4741, 0.25, 0.1614], ["S", "4f", 0.0237, 0.0164, 0.6924]], "relaxed_in": "r²SCAN", "before_relaxation": {"source": "a calculated one from the Alexandria database", "space_group": "P2_1/m", "cell": {"a": 6.963, "b": 5.32, "c": 9.35, "beta": 108.84}, "sites": [["Li", "2e", 0.2429, 0.25, 0.2969], ["Tl", "2e", 0.7327, 0.25, 0.9634], ["Pa", "2e", 0.7335, 0.25, 0.4406], ["S", "2e", 0.4256, 0.25, 0.5678], ["S", "2e", 0.4779, 0.25, 0.1667], ["S", "4f", 0.0228, 0.0155, 0.6887]]}}, "notes_on_the_results": {"notes": ["Through its 4 S, Li shares edges with 1 Tl and 4 Pa, and corners with 4 Tl. Through its 6 S, Tl shares a face with 1 Pa, edges with 1 Li, 2 Tl and 2 Pa, and corners with 4 Li, 2 Tl (Tl–S–Tl 121°) and 3 Pa. Through its 8 S, Pa shares a face with 1 Tl, edges with 4 Li, 2 Tl and 4 Pa, and corners with 3 Tl and 2 Pa.", "No moments survive from a start with parallel spins.", "Its electrons could fill whole bands, but these overlap the next by at least 1.77 eV."]}, "run_times": {"relaxation_and_ground_state": ["The learned potential PET-MAD, first guess at the structure, which DFT may not use (14 atoms): 9 s on 4 vCPUs (AMD EPYC).", "r²SCAN single point, 2 runs (14 atoms): 12 s (100 k-points, light settings) and 20 s (36 k-points, spin-polarised) on 4 vCPUs (Intel Xeon).", "r²SCAN single point (14 atoms, 100 k-points, spin-polarised, light settings): 4 s on 16 vCPUs (AMD EPYC).", "r²SCAN relaxation, 2 runs (14 atoms): 13 s (294 k-points, 6 steps) and 14 s (120 k-points, 10 steps) on 16 vCPUs (AMD EPYC).", "r²SCAN single point with band energies (14 atoms, 150 k-points, bands at 216 k-points): 19 s on 16 vCPUs (Intel Xeon).", "r²SCAN single point with density of states (14 atoms, 80 k-points, 640-point k-mesh for the density of states): 7 s on 16 vCPUs (AMD EPYC).", "r²SCAN+SOC single point with density of states (14 atoms, 80 k-points, 640-point k-mesh for the density of states): 20 s on 16 vCPUs (AMD EPYC).", "Together these used 23 vCPU-minutes."]}}